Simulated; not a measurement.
{"formula": "BaPtIn", "space_group": "P2_13", "property": "electric field gradients and quadrupole couplings", "method": {"name": "r²SCAN", "program": "dft", "known_error": "These runs use's own PAW data, which differ from the ground state's."}, "notes": ["The gradients are for atoms at rest. Vzz is the tensor's principal value of largest size. A coupling is the size of eQVzz/h, for the isotope's tabulated quadrupole moment Q (Stone, IAEA, INDC(NDS)-0833, 2021).", "Spin–orbit coupling is left out, which can move the gradients at and beside Pt and In. In our tests it moved some heavy elements' by next to nothing, and Bi's in Bi₂Se₃ by over half.", "We haven't compared a gradient at Pt with measurement, so the known error doesn't cover it."], "caution": "Some of these results are doubtful; see the notes after them.", "structure": {"cell": {"a": 7.212}, "sites": [["Ba", "4a", 0.0769, 0.0769, 0.0769], ["Pt", "4a", 0.8173, 0.8173, 0.8173], ["In", "4a", 0.4074, 0.4074, 0.4074]], "relaxed_in": "r²SCAN", "starting_structure": "a calculated one from the Open Quantum Materials Database"}, "values": {"sites": {"Ba": {"Vzz_1e21_V_per_m2": 1.98, "asymmetry": 0.0, "isotope": "137Ba", "quadrupole_coupling_size_MHz": 11.3, "highest_NQR_line_MHz": 5.65}, "Pt": {"Vzz_1e21_V_per_m2": 27.8, "asymmetry": 0.0, "Vzz_axis": "along ⟨111⟩"}, "In": {"Vzz_1e21_V_per_m2": 20.5, "asymmetry": 0.0, "isotope": "115In", "quadrupole_coupling_size_MHz": 382, "highest_NQR_line_MHz": 63.7}}}, "ground_state": {"method": "r²SCAN", "program": "dft", "energy_above_hull_meV_per_atom": 0, "magnetic_order": "none"}, "notes_on_the_results": {"notes": ["Among the atoms of Pt, Vzz lies along 4 different directions.", "By Löwdin's projections in the DFT code, Pt's d orbitals hold 9.16 electrons, and dxy + dx²−y² − (dxz + dyz)/2 − dz² is −0.12, with z along the axis of Vzz. These counts move charge from anions to cations, so they compare only between sites with like neighbours, and to about 0.03 electron. A positive imbalance makes Vzz more positive, but uneven p orbitals, which aren't counted, often outweigh it.", "The gradient at Pt is what is left of large parts that cancel.", "At Ba and In, a coarser mesh of k-points may change the gradient by up to a quarter, or by 0.04 × 10²¹ V/m² where it is small."]}, "run_times": {"this_property": ["r²SCAN single point with electric field gradients (12 atoms, 500 k-points): 80 s on 4 vCPUs (Intel Xeon).", "r²SCAN single point with electric field gradients on a coarser k-mesh as a check (12 atoms, 250 k-points): 25 s on 4 vCPUs (Intel Xeon).", "r²SCAN single point (12 atoms, 250 k-points): 39 s on 4 vCPUs (AMD EPYC).", "Together these used 9.6 vCPU-minutes."]}}